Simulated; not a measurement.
{"formula": "BaAg2HfS4", "space_group": "I222", "property": "band gap under pressure", "method": {"name": "r²SCAN+rVV10, from cells of slightly less and more volume with the shape and atoms relaxed, at 0 K", "program": "dft", "known_error": "In our tests of r²SCAN on nine mostly stiff crystals without moments, the gap's dE/d ln V was on average 1.0 eV from the measured one and its dE/dP 7 meV per GPa, though a soft crystal's error per GPa can be many times that."}, "notes": ["The slopes leave out spin–orbit coupling, which can change them.", "The remaining notes are on the crystal's structure and ground state.", "r²SCAN+rVV10 puts Cu's and Ag's filled d levels too high, so such a compound's gap is typically 0.6 to 1.1 eV too narrow, and can close."], "values": {"gap_slope_with_pressure_meV_per_GPa": -72.2, "gap_slope_with_log_volume_eV": 3.02, "least_direct_gap_slope_with_log_volume_eV": 3.39, "hydrostatic_bulk_modulus_GPa": 41.9}, "structure": {"cell": {"a": 6.613, "b": 7.233, "c": 8.242}, "sites": [["Ag", "4i", 0, 0, 0.3249], ["Ba", "2b", 0.5, 0, 0], ["Hf", "2d", 0, 0.5, 0], ["S", "8k", 0.1981, 0.3025, 0.8292]], "relaxed_in": "r²SCAN+rVV10", "starting_structure": "a calculated one from the Alexandria database"}, "ground_state": {"method": "r²SCAN+rVV10", "program": "dft", "energy_above_hull_meV_per_atom": 72, "band_gap_eV": 1.3, "band_gap_with_spin_orbit_eV": 1.28, "magnetic_order": "none"}, "notes_on_the_results": {"notes": ["With 2% less and more volume (steps of 0.02 in ln V), and the shape and atoms relaxed, the pressure changes by +0.89 and −0.79 GPa, which is a bulk modulus of 41.9 GPa. Each 1% of volume changes a by 0.13%, b by 0.46% and c by 0.41%.", "The r²SCAN+rVV10 gap changes by −63 meV when squeezed and by +58 meV when stretched, so dE/d ln V is 3.02 eV and dE/dP is −72.2 meV per GPa.", "The least direct gap changes by −69 meV when squeezed and by +66 meV when stretched, so its dE/d ln V is 3.39 eV and its dE/dP is −80.9 meV per GPa."]}, "run_times": {"this_property": ["r²SCAN+rVV10 relaxation in a fixed cell, 6 runs (8 atoms, 192 k-points): from 10 s (1 step) to 20 s (5 steps) on 16 vCPUs (AMD EPYC), summing to 86 s.", "r²SCAN+rVV10 single point with band energies, 3 runs (8 atoms, bands at 37 k-points): from 16 s (4×4×4 k-mesh) to 19 s (48 k-points) on 4 vCPUs (AMD EPYC), summing to 54 s.", "Together these used 27 vCPU-minutes."]}}